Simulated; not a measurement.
{"formula": "Cs3Cd2PuBr9", "space_group": "P-3m1", "property": "magnetic ground state among collinear orders", "method": {"name": "r²SCAN+U (U = 1 eV on Pu)", "program": "dft", "known_error": "Our tests don't give its error for the magnetic order of a compound of Np or Pu, and it can choose the wrong order, or give one to a crystal that really has none."}, "notes": ["The moments are spins alone, and a site's is that within a sphere whose radius is about 0.4 of its atom's shortest bond.", "The values with spin–orbit coupling rest on a further run, with no atom moved and the spins started along c. All the others leave it out. A small change in an actinide's spin doesn't show that the coupling matters little.", "In our tests, r²SCAN+U put plutonium's dihalides, Pu₂Cl₅ and Pu₂Br₅ 40 to 110 meV per atom below mixtures of the metal and the trihalide. That is doubtful, since a study of the phase diagram of Pu and PuCl₃ found no lower chloride (Los Alamos report LADC-5728).", "The moments on plutonium are the spins alone, without the orbital moment, which opposes the spin and is usually as large or larger. The real moments on plutonium, and their order, may be quite different, and in many such metals they vanish. With five 5f electrons plutonium's real moment is about 1 μB at most, and with six it is zero, so a larger spin here doesn't mean a larger real moment."], "caution": "Some of these results are doubtful; see the notes after them.", "values": {"magnetic_order": "antiferromagnetic", "kind_of_order_is_decided_in_this_method": true, "net_moment_μB_per_formula_unit": 0.0, "site_moments_μB": {"Pu": [5.2, -5.2]}, "with_spin_orbit": {"sizes_of_spin_moments_μB": {"Pu": 4.97}}, "without_it_on_the_same_k_points": {"sizes_of_spin_moments_μB": {"Pu": 5.18}}, "list_of_orders": [{"order": "spins opposed in half of the Pu–Pu pairs at 8.05 Å and all at 9.85 Å", "energy_meV_per_magnetic_atom": -13.1}, {"order": "the ground state's order (spins opposed in none of the Pu–Pu pairs at 8.05 Å and all at 9.85 Å)", "energy_meV_per_magnetic_atom": -10.7}, {"order": "spins opposed in half of the Pu–Pu pairs at 8.05 Å and none at 9.85 Å", "energy_meV_per_magnetic_atom": -3.3}, {"order": "spins opposed in all of the Pu–Pu pairs at 8.05 Å and all at 9.85 Å", "energy_meV_per_magnetic_atom": -2.3}, {"order": "parallel spins", "energy_meV_per_magnetic_atom": 0}]}, "structure": {"cell": {"a": 8.055, "c": 9.849}, "sites": [["Cs", "1a", 0, 0, 0], ["Cs", "2d", "1/3", "2/3", 0.3225], ["Cd", "2d", "1/3", "2/3", 0.8465], ["Pu", "1b", 0, 0, 0.5], ["Br", "3e", 0.5, 0, 0], ["Br", "6i", 0.1717, 0.8283, 0.6691]], "relaxed_in": "r²SCAN+U (U = 1 eV on Pu)", "starting_structure": "a calculated one from the Alexandria database"}, "ground_state": {"method": "r²SCAN+U", "program": "dft", "energy_above_hull_meV_per_atom": 54}, "notes_on_the_results": {"notes": ["By their coarse meshes of k-points, the list's energies can be several meV off.", "Spins are parallel out to 8.06 Å, and opposed in all of the Pu–Pu pairs at 9.85 Å and in all at 12.72 Å. The spins form alternating (001) layers, 9.8 Å apart. With its spins parallel, the net moment is 5.61 μB per formula unit, which counts the spin outside the spheres too.", "This is the lowest state found from six collinear starts. The list's distances and energies, per Pu, are from rougher runs with fewer k-points, on the structure relaxed from parallel spins. With the full k-points, and relaxed only where that promised a gain, this state lies 6.4 meV per Pu below parallel spins. Relaxing this order promised next to no gain, so its structure is the one to which the parallel start relaxed. The order that is lowest in the list ends 2.3 meV per Pu above this one. The list leaves out further states, from +2.0 up.", "An order of the f orbitals strains the crystal by up to 0.2% and shifts atoms by up to 0.06 Å, which is averaged out in the structure that is given.", "The electrons with a U may settle in several states, and this is the lowest that a search found in this cell. The orbitals with a U have less symmetry than the starting structure, and the atoms were free to follow. A run that starts from free atoms' orbitals, with high parallel spins, ends instead in another metallic state. That lies 6 meV per atom above the lowest state that a search of the orbitals finds, with both on a starting guess that a learned potential had relaxed and DFT hadn't.", "The crystal comes out as a metal with its U, which suits insulators: a U favours moments, and an order of charges or orbitals that would open a gap can be missed."]}}